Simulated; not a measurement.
{"formula": "Ag3Zn2F7", "space_group": "I4/mmm", "property": "shifts of the vibrations at Γ with pressure", "method": {"name": "harmonic modes at Γ, from force constants by perturbation theory in r²SCAN, in cells with 2% less and more volume, with the shape and atoms relaxed", "program": "The DFT code, with our own scripts for the modes and their slopes", "known_error": "In our tests on 14 insulators without moments, half of 62 measured slopes, all under 10 cm⁻¹ per GPa, were met within 0.4, and nine in ten within 1.1."}, "notes": ["A Grüneisen parameter is −d ln ν/d ln V, and a slope is that times the frequency over the bulk modulus, both at zero pressure and 0 K.", "Under 50 cm⁻¹ neither a Grüneisen parameter nor a slope counts as a value, since a small error in the forces can change them much.", "In our tests, two codes' Grüneisen parameters differed by up to 0.15 for lines above 170 cm⁻¹, and mostly by up to 0.4 for those from 90 to 150, and none under 90 was compared. For a line near 90 cm⁻¹ that pressure softens fast, they were −5.9 and −4.4.", "Polar modes are taken at their transverse frequencies.", "Wavevectors q are in the reciprocal axes of the conventional cell.", "The remaining notes are on the crystal's structure and ground state.", "r²SCAN puts Cu's and Ag's filled d levels too high, so such a compound's gap is typically 1 to 2 eV too narrow, and can close."], "caution": "Some of these results are doubtful; see the notes after them.", "structure": {"cell": {"a": 3.99, "c": 19.925}, "sites": [["Ag", "2a", 0, 0, 0], ["Ag", "4e", 0, 0, 0.1856], ["Zn", "4e", 0, 0, 0.3991], ["F", "2b", 0, 0, 0.5], ["F", "4e", 0, 0, 0.2995], ["F", "8g", 0, 0.5, 0.0972]], "relaxed_in": "r²SCAN", "starting_structure": "a calculated one from the Alexandria database"}, "values": {"highest_mode_slope_cm-1_per_GPa": 13.1, "highest_mode_gruneisen_parameter": 2.38, "least_gruneisen_parameter_of_modes_from_50_cm-1": -0.4, "modes": [{"frequency_cm-1": 26, "symmetry": "Eu", "allowed_in": "infrared", "gruneisen_parameter": null, "slope_cm-1_per_GPa": null, "kinetic_energy_and_motion": "Ag 60%, F 37%"}, {"frequency_cm-1": 31, "symmetry": "Eg", "allowed_in": "Raman", "gruneisen_parameter": null, "slope_cm-1_per_GPa": null, "kinetic_energy_and_motion": "Ag 80%"}, {"frequency_cm-1": 38, "symmetry": "Eu", "allowed_in": "infrared", "gruneisen_parameter": null, "slope_cm-1_per_GPa": null, "kinetic_energy_and_motion": "Ag 69%, F 26%"}, {"frequency_cm-1": 75, "symmetry": "Eg", "allowed_in": "Raman", "gruneisen_parameter": 4.6, "slope_cm-1_per_GPa": 4.0, "kinetic_energy_and_motion": "F 58%, Zn 24%, Ag 18%"}, {"frequency_cm-1": 79, "symmetry": "A2u", "allowed_in": "infrared", "gruneisen_parameter": 3.5, "slope_cm-1_per_GPa": 3.2, "kinetic_energy_and_motion": "Ag 89%"}, {"frequency_cm-1": 82, "symmetry": "Eg", "allowed_in": "Raman", "gruneisen_parameter": 0.9, "slope_cm-1_per_GPa": 0.9, "kinetic_energy_and_motion": "F 92%"}, {"frequency_cm-1": 86, "symmetry": "Eu", "allowed_in": "infrared", "gruneisen_parameter": 1.9, "slope_cm-1_per_GPa": 1.9, "kinetic_energy_and_motion": "F 74%"}, {"frequency_cm-1": 109, "symmetry": "A1g", "allowed_in": "Raman", "gruneisen_parameter": 1.7, "slope_cm-1_per_GPa": 2.1, "kinetic_energy_and_motion": "Ag 94%"}, {"frequency_cm-1": 111, "symmetry": "Eu", "allowed_in": "infrared", "gruneisen_parameter": 0.3, "slope_cm-1_per_GPa": 0.4, "kinetic_energy_and_motion": "F 94%"}, {"frequency_cm-1": 117, "symmetry": "B2u", "allowed_in": "neither Raman nor infrared", "gruneisen_parameter": 0.4, "slope_cm-1_per_GPa": 0.5, "kinetic_energy_and_motion": "F 100%"}, {"frequency_cm-1": 119, "symmetry": "B1g", "allowed_in": "Raman", "gruneisen_parameter": 0.3, "slope_cm-1_per_GPa": 0.4, "kinetic_energy_and_motion": "F 100%"}, {"frequency_cm-1": 134, "symmetry": "A2u", "allowed_in": "infrared", "gruneisen_parameter": 3.0, "slope_cm-1_per_GPa": 4.6, "kinetic_energy_and_motion": "Ag 52%, F 32%, Zn 16%"}, {"frequency_cm-1": 147, "symmetry": "Eg", "allowed_in": "Raman", "gruneisen_parameter": -0.4, "slope_cm-1_per_GPa": -0.6, "kinetic_energy_and_motion": "F 53%, Zn 47%"}, {"frequency_cm-1": 162, "symmetry": "Eu", "allowed_in": "infrared", "gruneisen_parameter": 0.2, "slope_cm-1_per_GPa": 0.3, "kinetic_energy_and_motion": "F 58%, Zn 40%"}, {"frequency_cm-1": 168, "symmetry": "A1g", "allowed_in": "Raman", "gruneisen_parameter": 1.9, "slope_cm-1_per_GPa": 3.7, "kinetic_energy_and_motion": "Zn 59%, F 40%"}, {"frequency_cm-1": 198, "symmetry": "A2u", "allowed_in": "infrared", "gruneisen_parameter": -0.27, "slope_cm-1_per_GPa": -0.6, "kinetic_energy_and_motion": "F 52%, Zn 46%"}, {"frequency_cm-1": 279, "symmetry": "A1g", "allowed_in": "Raman", "gruneisen_parameter": 0.41, "slope_cm-1_per_GPa": 1.3, "kinetic_energy_and_motion": "F 73%, Zn 23%"}, {"frequency_cm-1": 432, "symmetry": "A2u", "allowed_in": "infrared", "gruneisen_parameter": 1.56, "slope_cm-1_per_GPa": 7.8, "kinetic_energy_and_motion": "F 92%; stretches Zn–F"}, {"frequency_cm-1": 433, "symmetry": "A1g", "allowed_in": "Raman", "gruneisen_parameter": 1.35, "slope_cm-1_per_GPa": 6.8, "kinetic_energy_and_motion": "F 85%, Zn 15%; stretches Zn–F"}, {"frequency_cm-1": 466, "symmetry": "A2u", "allowed_in": "infrared", "gruneisen_parameter": 1.37, "slope_cm-1_per_GPa": 7.4, "kinetic_energy_and_motion": "F 95%; stretches Zn–F"}, {"frequency_cm-1": 472, "symmetry": "Eg", "allowed_in": "Raman", "gruneisen_parameter": 2.41, "slope_cm-1_per_GPa": 13.2, "kinetic_energy_and_motion": "F 87%; stretches Zn–F"}, {"frequency_cm-1": 474, "symmetry": "Eu", "allowed_in": "infrared", "gruneisen_parameter": 2.38, "slope_cm-1_per_GPa": 13.1, "kinetic_energy_and_motion": "F 87%; stretches Zn–F"}], "bulk_modulus_GPa": 86, "percent_change_of_axes_for_1_percent_of_volume": {"a": 0.36, "c": 0.28}}, "ground_state": {"method": "r²SCAN", "program": "dft", "energy_above_hull_meV_per_atom": 37, "magnetic_order": "none"}, "notes_on_the_results": {"notes": ["Its harmonic spectrum, by frozen waves, has a mode of 119i cm⁻¹ at q = (1/2, 1/2, 1/2), so the crystal may distort at 0 K, and all of this is for the undistorted structure."]}, "run_times": {"this_property": ["r²SCAN relaxation in a fixed cell, 5 runs (12 atoms, 256 k-points): from 4 s (1 step) to 9 s (4 steps) on 16 vCPUs (AMD EPYC), summing to 36 s.", "r²SCAN DFPT Γ-point phonons with their ground state, 3 runs (12 atoms, 100 k-points): 15 to 31 s each on 16 vCPUs, summing to 70 s.", "Together these used 28 vCPU-minutes."]}}